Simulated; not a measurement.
{"film": "amorphous In–Zn oxide (In:Zn = 1:5)", "defect": "an oxygen vacancy", "method": "Plane-wave PAW DFT in VASP 6.6.1, with the potentials In_d, Ga_d_GW, Zn, O and H, at 450 eV, in a periodic amorphous cell of about 72 metal atoms, made self-consistent at the one k-point (¼, ¼, ¼). Each run begins with a rough one in PBEsol, which in a charged cell gives a BRMIX warning, as it starts from neutral atoms. Every run is a single point at a structure that r²SCAN relaxed in our DFT code, in a cell that a learned potential had quenched. A defect's structure is a minimum from a search about one site. It needn't be the lowest there, nor its charge the stable one. The cell has one defect for about 100 O, and a uniform background cancels any charge. Its O are matched to the perfect film's by the least movement, which also names any vacant site, and a distance from the defect is from the nearest of that site and its H. The O K edge is the absorption of X-rays by one O's 1s electron, in the dipole approximation, as the mean of three polarisations. The cell is made self-consistent, without spin, with a whole 1s electron or half of one taken from that O and from the cell, in the meta-GGA r²SCAN or LAK. With that density held, the empty levels are found at four special k-points. A line's energy is its level, plus the cost in total energy of the whole hole in the same functional, plus one constant for each method, which puts crystalline ZnO's highest peak at 537.6 eV, the median of seven published spectra, which span 1.1 eV. Lines are Gaussians, 1 eV wide at half height, and there are no vibrations or excitations of a second electron. Everything is for 528 to 548 eV. The edge is where the cross-section first reaches 0.25 Mb, the mean energy is weighted by it, and a peak is a maximum that stands out by 3% of the highest. An initial-state shift is the depth of r²SCAN's 1s level with no hole, less the mean in the perfect cell. For that, the levels of the half of the atoms that lie furthest from the defect are aligned with the perfect cell's. The O is the hydroxyl's, or at a vacancy the one within 4 Å whose level the vacancy changes most, up or down. It's compared with the O at the same site of the perfect film. A film's spectrum would be the mean over all its O. In, Ga and Zn count as bonded to O within 2.65, 2.35 and 2.5 Å, and to H within 2.45, 2.2 and 2.25, and H to O within 1.3.", "film's_making": "The film is modelled by 6 cubic, periodic and stoichiometric cells of 150 atoms, with no surface and no hydrogen of their own. A learned potential cooled each from a melt, at 30 K/ps from 1,900 to 700 K, at no pressure. Most compositions were cooled more slowly, but those like this one then tend to crystallise. 2 more of this film's cells were dropped for beginning to crystallise. r²SCAN relaxed the cells to zero pressure, though a cube keeps a shear stress of about 1 GPa, and aged them: it put a vacancy (neutral, and +2) or a proton at each O, or a hydride beside each metal atom, relaxed, undid that and relaxed again, and kept any form that was over 0.04 eV lower with no O–O or metal–metal bond. A wider search can still find lower ones. A sputtered or ALD film isn't made so, and its structure may differ.", "known_errors": "At three sites in r²SCAN with a whole hole, a 3×3×3 mesh in place of the four k-points changed the cross-section by 1% on average, and moved the edge and peaks by at most 0.1 eV, though a faint peak can come or go. No larger cell was tried, and no second code has repeated a spectrum.", "lab_check": "Six measured peaks of crystalline β-Ga₂O₃, In₂O₃ and Mg(OH)₂ were compared with our nearest ones. On the scale that we had fixed beforehand, from the highest peaks of ZnO and MgO, r²SCAN's with a whole hole were 1.0 eV off on average, or 30% of the peaks' spacing, which misses our bar of 15%. That matched different peaks of MgO, so after seeing the spectra we set the scale here on ZnO alone. On it the miss is 0.5 eV (15%) with a whole hole in either functional, which is no fresh test. Half a hole does as well on the oxides, but gives no separate first peak in the hydroxide. The heights weren't checked, and we found no measured spectrum of a film like these or of a defect.", "series": "O K edges: oxygen vacancies in amorphous In–Zn oxide (In:Zn = 1:5)", "cell": {"name": "cell 2, site 143", "atoms_with_no_defect": "In12 Zn60 O78", "side_Å": 12.24, "film's_density_g/cm³": 5.92}, "charge": "0", "metals_about_the_vacant_site_in_the_perfect_film": "InZn3", "atoms_within_4_Å_of_the_defect_or_described_below,_by_their_numbers_in_this_cell,_xyz_in_Å": "the vacant site: 0.00 0.00 0.00; Zn 14: -0.57 -1.43 -0.43; Zn 29: 0.39 -0.08 1.66; In 6: -1.79 1.05 0.66; Zn 68: 1.90 0.78 -1.56; O 78: -1.19 1.96 -1.26; O 116: 1.12 -2.52 -0.37; O 123: -0.54 1.69 2.26; O 147: -1.18 -1.40 -2.25; O 107: 2.26 0.15 1.87; Zn 37: -1.79 0.49 -2.46; O 106: -0.56 -1.17 2.94; Zn 50: 2.82 -1.67 -0.70; O 146: -2.10 -2.79 0.17; O 93: 1.22 0.22 -3.28; O 120: -3.17 -0.39 1.45; Zn 23: 0.28 3.24 -1.39; Zn 44: -1.16 -2.80 1.89; O 82: 2.19 2.58 -1.17; O 148: 3.59 0.14 -0.70; Zn 16: 0.30 -1.46 -3.59", "about_this_form": ["In r²SCAN this form's highest filled level lies 0.3 to 0.7 eV under the conduction edge. "], "O": "atom 148", "is": "the most changed O within 4 Å", "neighbours_(and_how_many_O_each_metal_has)": "Zn at 1.97 Å (4 O), Zn at 1.98 Å (4 O), Zn at 2.00 Å (3 O), In at 2.14 Å (5 O)", "from_the_defect_Å": 3.66, "in_the_perfect_film": "Zn at 1.96 Å (4 O), Zn at 1.98 Å (5 O), In at 2.13 Å (5 O), Zn at 2.23 Å (4 O)", "moved_from_there_Å": 0.03, "initial-state_shift_in_r²SCAN_eV": 0.57, "of_which_the_change_from_the_perfect_film_eV": 0.33, "absorption_in_the_perfect_film": {"cross-section_in_Mb_at_every_0.5_eV_from_528_eV": {"r²SCAN, whole hole": "0.00 0.00 0.00 0.00 0.01 0.05 0.12 0.26 0.55 0.85 0.93 0.86 0.84 0.89 0.84 0.72 0.66 0.66 0.63 0.58 0.56 0.54 0.52 0.51 0.47 0.40 0.36 0.34 0.35 0.42 0.49 0.51 0.52 0.50 0.48 0.45 0.46 0.46 0.44 0.42 0.42", "r²SCAN, half a hole": "0.00 0.00 0.00 0.01 0.04 0.10 0.19 0.35 0.59 0.84 0.94 0.91 0.91 1.00 1.00 0.90 0.85 0.84 0.77 0.72 0.70 0.66 0.64 0.60 0.53 0.47 0.42 0.39 0.43 0.51 0.56 0.60 0.59 0.56 0.54 0.55 0.55 0.52 0.48 0.46 0.48", "LAK, whole hole": "0.00 0.00 0.00 0.00 0.01 0.05 0.13 0.28 0.58 0.87 0.91 0.83 0.82 0.86 0.79 0.68 0.63 0.63 0.61 0.55 0.54 0.52 0.50 0.49 0.44 0.38 0.34 0.32 0.33 0.40 0.46 0.49 0.50 0.49 0.47 0.44 0.45 0.45 0.43 0.41 0.41"}, "peaks_in_eV_(and_Mb)": {"r²SCAN, whole hole": "532.9 (0.94), 534.6 (0.89), 544.0 (0.52)", "r²SCAN, half a hole": "533.0 (0.94), 534.7 (1.02), 543.6 (0.60)", "LAK, whole hole": "532.8 (0.92), 534.5 (0.86), 544.0 (0.50)"}, "edge_eV": {"r²SCAN, whole hole": 531.47, "r²SCAN, half a hole": 531.22, "LAK, whole hole": 531.43}, "mean_energy_eV": {"r²SCAN, whole hole": 538.62, "r²SCAN, half a hole": 538.63, "LAK, whole hole": 538.58}}, "absorption_with_the_defect": {"cross-section_in_Mb_at_every_0.5_eV_from_528_eV": {"r²SCAN, whole hole": "0.00 0.00 0.00 0.00 0.00 0.01 0.07 0.23 0.58 0.80 0.67 0.61 0.71 0.81 0.88 0.88 0.82 0.78 0.75 0.63 0.54 0.49 0.47 0.52 0.53 0.47 0.42 0.39 0.37 0.38 0.45 0.49 0.51 0.56 0.58 0.55 0.48 0.47 0.49 0.48 0.46", "r²SCAN, half a hole": "0.00 0.00 0.00 0.00 0.01 0.05 0.14 0.38 0.69 0.78 0.68 0.66 0.72 0.82 0.93 1.01 1.01 1.02 0.90 0.77 0.66 0.58 0.60 0.63 0.58 0.53 0.49 0.45 0.42 0.47 0.52 0.56 0.62 0.66 0.65 0.58 0.55 0.57 0.57 0.54 0.52", "LAK, whole hole": "0.00 0.00 0.00 0.00 0.00 0.02 0.08 0.27 0.62 0.76 0.62 0.60 0.71 0.80 0.86 0.85 0.79 0.75 0.72 0.60 0.51 0.47 0.45 0.50 0.51 0.44 0.39 0.36 0.34 0.36 0.42 0.46 0.49 0.54 0.57 0.54 0.48 0.47 0.48 0.48 0.46"}, "peaks_in_eV_(and_Mb)": {"r²SCAN, whole hole": "532.5 (0.80), 535.2 (0.89), 539.8 (0.54), 545.0 (0.58)", "r²SCAN, half a hole": "532.4 (0.78), 536.3 (1.03), 539.4 (0.63), 544.7 (0.66)", "LAK, whole hole": "532.4 (0.77), 535.2 (0.87), 539.8 (0.52), 545.0 (0.57)"}, "edge_eV": {"r²SCAN, whole hole": 531.54, "r²SCAN, half a hole": 531.27, "LAK, whole hole": 531.46}, "mean_energy_eV": {"r²SCAN, whole hole": 538.96, "r²SCAN, half a hole": 538.98, "LAK, whole hole": 538.92}}, "change_from_the_perfect_film_eV": {"edge": {"r²SCAN, whole hole": 0.07, "r²SCAN, half a hole": 0.05, "LAK, whole hole": 0.04}, "mean energy": {"r²SCAN, whole hole": 0.34, "r²SCAN, half a hole": 0.35, "LAK, whole hole": 0.34}}, "run_times": ["r²SCAN ground state, with core levels and field gradients, in VASP, 2 runs (149 to 150 atoms): 463 s each on 16 vCPUs (AMD EPYC, Intel Xeon).", "r²SCAN single point with a core hole, and its absorption at that density, in VASP, 2 runs (149 to 150 atoms): 1,128 to 1,316 s each on 16 vCPUs (Intel Xeon).", "r²SCAN single point with half a core hole, and its absorption at that density, in VASP, 2 runs (149 to 150 atoms): 1,089 to 1,677 s each on 16 vCPUs (AMD EPYC).", "LAK single point with a core hole, and its absorption at that density, in VASP, 2 runs (149 to 150 atoms): 1,630 to 2,112 s each on 16 vCPUs (AMD EPYC, Intel Xeon).", "LAK ground state, with core levels and field gradients, in VASP, 2 runs (149 to 150 atoms): 418 to 671 s each on 16 vCPUs (AMD EPYC, Intel Xeon)."]}